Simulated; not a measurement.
{"formula": "LaBi3Se6", "space_group": "P2_1/m", "property": "point defect", "of": {"defect": "Fe on La's site"}, "method": {"name": "r²SCAN+rVV10 supercell at one k-point, searched from several starting structures in PBEsol, corrected for its size, and set against HSE06's band edges", "program": "VASP 6.6.1, with our DFT code for the band edges and the permittivity, and pydefect 0.10.1 for the correction", "known_error": "Twenty-nine levels of Ti to Cu, nearly all in tetrahedral semiconductors, were 0.2 eV from measured ones on average, but both in gaps of over 3.5 eV were 0.8 too high; formation energies were 0.5 eV off for Schottky and Frenkel pairs, nearly all in halides, and a like calculation of neutral oxygen vacancies was 0.8 eV off."}, "notes": ["Charges from +1 to −3 were calculated, in a supercell of 60 atoms whose images lie 12.1 Å apart. There, at one mean-value k-point, away from Γ, VASP relaxed 28 defect structures with PBEsol, and then, with r²SCAN+rVV10, the best at each charge that the defect held. A relaxation stops, often at its first step in the second functional, once it is predicted to gain under 4 meV more in the first or 8 meV in the second, and that gain is counted. One that runs out of steps may have up to 50 meV left. The size correction (after Kumagai and Oba) uses a static permittivity of 24 to 43 by axis.", "The remaining notes are on the crystal's structure and ground state.", "Without spin–orbit coupling, the gap in r²SCAN+rVV10 of a compound of Pb, Bi or Po can be far wider than the real one, as it is in PbTe and Bi₂Te₃.", "With spin–orbit coupling a gap in r²SCAN+rVV10 is usually too narrow, so it needn't be nearer the real one than the gap without."], "caution": "Some of these results are doubtful; see the notes after them.", "values": {"host_band_gap_eV": 1.57, "stable_charges": [0, -1, -2], "transition_levels": [{"charges": "0/-1", "above_valence_band_eV": 0.41, "below_conduction_band_eV": 1.16}, {"charges": "-1/-2", "above_valence_band_eV": 1.46, "below_conduction_band_eV": 0.11}], "formation_energy_with_fermi_level_at_valence_band_top_eV": {"+1": 1.8, "0": 1.65, "-1": 2.06, "-2": 3.52}, "formation_energy_with_fermi_level_in_mid_gap_eV": 1.28, "growth_for_these_energies": {"favours_the_defect": "most", "chemical_potentials_from_elements_at_0_K_eV": {"Fe": -0.25, "La": -5.12}, "in_equilibrium_with": ["solid La₂Se₃ (structure by analogy)", "solid FeSe from the Materials Project", "solid La₁₀Se₁₉ from the Materials Project"]}, "unpaired_electrons": {"0": 5, "-1": 4, "-2": 3}, "capture_of_a_carrier": {"charge_before": 0, "captures": "electron", "zero_phonon_line_eV": 1.16, "relaxation_energy_eV": 0.26, "mean_phonon_energy_meV": 18, "huang_rhys_factor": 14.6, "classical_barrier_to_nonradiative_capture_eV": 0.8, "emission_peak_if_radiative_eV": 0.9, "emission_width_at_300_K_eV": 0.28}}, "structure": {"cell": {"a": 12.213, "b": 4.164, "c": 12.117, "beta": 108.36}, "sites": [["La", "2e", 0.1918, 0.25, 0.0419], ["Bi", "2e", 0.3385, 0.25, 0.4434], ["Bi", "2e", 0.5978, 0.25, 0.1505], ["Bi", "2e", 0.9711, 0.25, 0.6905], ["Se", "2e", 0.1193, 0.25, 0.4758], ["Se", "2e", 0.2439, 0.25, 0.8015], ["Se", "2e", 0.5723, 0.25, 0.3958], ["Se", "2e", 0.6065, 0.25, 0.9229], ["Se", "2e", 0.7701, 0.25, 0.7508], ["Se", "2e", 0.9669, 0.25, 0.1111]], "relaxed_in": "r²SCAN+rVV10", "starting_structure": "a calculated one from the Alexandria database"}, "ground_state": {"method": "r²SCAN+rVV10", "program": "our DFT code", "energy_above_hull_meV_per_atom": 3, "magnetic_order": "none"}, "notes_on_the_results": {"notes": ["Aligned by the mean electrostatic potential, HSE06's valence-band top lies 0.18 eV below r²SCAN+rVV10's, and its conduction-band bottom 0.10 eV above r²SCAN+rVV10's, whose gap is 1.29 eV with the supercell's settings. These values leave out spin–orbit coupling, which narrows the ground state's gap by 0.72 eV. Unless it is said below, a deep level stays put while those edges move, so its depth changes by that edge's shift.", "No positive state was found to be stable in the gap (though the crossing (+1/0) lies only 0.15 eV inside the valence band).", "At a charge of −1, with four unpaired electrons and 92% of the atoms' spin on one Fe, it has 4 Se at 2.42 to 2.62 Å, where La had 8 Se at 3.04 to 3.18 Å (of which 4 Se are now 4.14 to 4.24 Å away), and lies 1.3 Å off the site. At a charge of −2, with three unpaired electrons and 94% of the atoms' spin on one Fe, it has 4 Se at 2.41 to 2.61 Å and 1 Bi at 2.92 Å, where La had 8 Se at 3.04 to 3.18 Å (of which 4 Se are now 4.31 to 4.34 Å away), and lies 1.5 Å off the site. At a charge of 0, with five unpaired electrons and 83% of the atoms' spin on one Fe, it has 4 Se at 2.37 to 2.60 Å, where La had 8 Se at 3.04 to 3.18 Å (of which 4 Se are now 3.99 to 4.26 Å away), and lies 1.2 Å off the site.", "These energies put the crystal 3 meV per atom above its competing phases of other formulas, which is within the functional's error, so it is taken as level with them, which narrows the chemical potentials' range or fixes them.", "At a charge of 0 the defect can capture an electron from the conduction-band bottom, which frees 1.16 eV. The atoms then move, by 4.3 amu^½ Å in mass-weighted distance, and give 0.26 eV to phonons, so the emission peaks at 0.90 eV. Of that relaxation, 0.09 eV is the correction for the cell's size, mostly for the ions' polarisation beyond it. The motion and its forces are only those within the cell. By the forces that set off that motion, the phonons' mean energy is 18 meV, and so the Huang–Rhys factor is 15. That makes the band 0.16 eV wide at half its height in the cold, and 0.28 eV at 300 K. The two states' parabolas cross 0.80 eV up, which is the classical barrier to capture without light. Any error in HSE06's gap passes into these energies. Stiff modes rule the phonons' mean energy, so the Huang–Rhys factor is a lower bound. This isn't the light of a transition within Fe's own d or f shells, which wasn't calculated. In our tests in GaN, this method's emission peaks were 0.15 to 0.9 eV too low.", "Where Fe has a partly filled d or f shell, its levels are less sure, since r²SCAN misplaces such a shell. That near the conduction-band bottom, and at so high a charge, (−1/−2) may not lie in the gap at all, given the error of the correction for the cell's size.", "With the Fermi level at the valence-band top, the formation energy is 6.89 eV at a charge of −3. By these runs that charge is never stable, and in a larger cell the defect may not keep it.", "At a charge of +1, where it isn't stable, the last carriers may be the band's own, which only so small a cell holds near the defect. Only the nearest neighbours are listed, so longer bonds may be left out.", "The remaining notes are on the crystal's structure and ground state.", "The ground state's band edges weren't searched for again with spin–orbit coupling, so its gap with that may be too wide."]}, "run_times": {"this_property": ["Our DFT code, r²SCAN single point (20 atoms, 18 k-points): 16 s on 4 vCPUs (AMD EPYC).", "Our DFT code, r²SCAN single point (20 atoms, 81 k-points): 19 s on 16 vCPUs (Intel Xeon).", "Our DFT code, r²SCAN single point with band energies, 2 runs (20 atoms, 18 k-points): 16 s (bands at 34 k-points) and 33 s (bands at 67 k-points) on 16 vCPUs (AMD EPYC).", "Our DFT code, r²SCAN single point with band energies, 2 runs (20 atoms): 26 s (18 k-points, bands at 11 k-points) and 33 s (36 k-points, bands at 4 k-points) on 4 vCPUs (AMD EPYC).", "Our DFT code, HSE06 single point with band energies (20 atoms, 36 k-points, bands at 4 k-points): 94 min on 32 vCPUs (AMD EPYC).", "Our DFT code, r²SCAN DFPT Γ-point phonons, permittivity and Born charges with their ground state (20 atoms, 48 k-points, further k-points of its own for the field's response): 6.4 min on 16 vCPUs (AMD EPYC).", "pydefect, finite-size charge corrections, 30 runs: 2 to 3 s each on 4 vCPUs, summing to 72 s.", "Its runs, timed or not, include those on the perfect crystal, and any on an element, but not those behind its hull of competing phases."]}}